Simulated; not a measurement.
{"formula": "Fe3Si", "space_group": "Fm-3m", "property": "relaxed structure and ground state", "method": {"name": "LAK", "program": "VASP 6.6.1", "in_general": "The crystal is relaxed with density functional theory in VASP, a plane-wave PAW code, using LAK, a meta-GGA functional, with spin. DFT starts from a learned potential's guess (PET-MAD or PET-OMat) where that lies near the starting structure, and from the starting structure too where the guess goes far. A few collinear magnetic orders are tried wherever a moment survives, and the relaxation keeps the starting symmetry unless such an order lowers it. All this is at 0 K, for perfectly ordered crystals, without zero-point energy, spin–orbit coupling, a Hubbard U or long-range dispersion forces. VASP gives the energies, forces and stresses, and our own optimiser moves the atoms and the cell, with the stress corrected for the finite cutoff."}, "values": {"volume_Å3_per_atom": 11.95, "density_g_per_cm3": 6.8, "formation_energy_eV_per_atom": -0.034, "band_gap_eV": 0.0, "magnetic_order": "ferromagnetic", "net_spin_moment_μB_per_formula_unit": 7.62, "largest_atomic_spin_moment_μB": 2.85}, "structure": {"cell": {"a": 5.761}, "sites": [["Fe", "4a", 0, 0, 0], ["Fe", "8c", 0.25, 0.25, 0.25], ["Si", "4b", 0.5, 0.5, 0.5]], "relaxed_in": "LAK", "starting_structure": "a measured one from the Crystallography Open Database", "before_relaxation": {"space_group": "Fm-3m", "cell": {"a": 5.662}, "sites": [["Fe", "4a", 0, 0, 0], ["Fe", "8c", 0.25, 0.25, 0.25], ["Si", "4b", 0.5, 0.5, 0.5]]}}, "measured": ["Measured at an unlisted temperature: a = 5.662 Å (Buschow et al., Journal of Magnetism and Magnetic Materials, 1983; COD 9015475). The relaxed volume is 5.3% larger."], "notes_on_the_results": {"notes": ["Relaxed Fe₃Si: space group Fm-3m, 4 atoms in the primitive cell, 11.95 Å³ per atom, 6.80 g/cm³", "Neighbours: Fe1 has 8 Fe at 2.49 Å and 6 Si at 2.88 Å. Fe2 has 4 Si at 2.49 Å and 10 Fe (4 at 2.49 and 6 at 2.88 Å). Si has 14 Fe (8 at 2.49 and 6 at 2.88 Å).", "Formation energy: −0.034 eV per atom, from ferromagnetic bcc Fe (space group Im-3m) and Si (space group Fd-3m).", "Magnetism: ferromagnetic, with a net moment of 7.62 μB per formula unit (μ₀M = 1.858 T). The moments within atomic spheres, whose radii are about 0.4 of each atom's shortest bond and so grow with it, are Fe1 2.85, Fe2 2.66, Si −0.06 μB.", "This is the lowest state found from nine collinear starts. On the structure relaxed from parallel spins, rougher runs with fewer k-points give the states these energies in meV per Fe, by the share of pairs that are opposed: parallel, 0; 1/4 of Fe1–Fe2 at 2.49 Å and 1/3 of Fe2–Fe2 at 2.88 Å, +86; 1/4 of Fe1–Fe2 at 2.49 Å and half of Fe2–Fe2 at 2.88 Å, +131; all of Fe1–Fe2 at 2.49 Å and none of Fe2–Fe2 at 2.88 Å, +564. With each relaxed and with the full k-points, the best other state of short period lies 118 meV per Fe higher. An order that turns over less often, as with two layers up and two down, or unevenly, as with one spin in four, lies closer to parallel spins, at +48 meV per Fe with the full k-points, but isn't counted as the best other state. The list leaves out further states, from +216 up.", "Band gap (LAK): none, so it is a metal. The density of states at the Fermi level, averaged over about 0.1 eV, is 0.80 per eV per atom. Its spin polarisation is 60%, in favour of the minority spin."]}, "run_times": {"this_calculation": ["VASP, LAK single point, 9 runs (light settings): from 48 s (4 atoms, 5×5×5 k-mesh, spin-polarised) to 6.9 min (8 atoms, 256 k-points, spin-polarised) on 4 vCPUs (Intel Xeon), summing to 29 min.", "VASP, LAK single point, 3 runs (spin-polarised): from 6.8 min (8 atoms, 500 k-points) to 29 min (16 atoms, 240 k-points) on 16 vCPUs, summing to 44 min.", "The learned potential PET-OMat, finite-difference Hessian to precondition DFT's relaxation, 8 runs: from 8 s (4 atoms) to 12 s (16 atoms) on 4 vCPUs (AMD EPYC), summing to 78 s.", "VASP, LAK relaxation (4 atoms, 432 k-points, spin-polarised, 5 steps): 5.7 min on 4 vCPUs (Intel Xeon).", "VASP, LAK relaxation, 6 runs (spin-polarised): from 3.7 min (4 atoms, 13×13×13 k-mesh, 3 steps) to 66 min (16 atoms, 108 k-points, 9 steps) on 16 vCPUs, summing to 2.4 h.", "VASP, LAK relaxation (16 atoms, 240 k-points, spin-polarised, 5 steps): 34 min on 32 vCPUs (Intel Xeon).", "VASP, LAK single point with band energies (4 atoms, 13×13×13 k-mesh, bands at 96 k-points, spin-polarised): 3.5 min on 16 vCPUs (AMD EPYC).", "Together these used 72 vCPU-hours."]}}